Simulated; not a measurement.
{"formula": "Ba2ZnUSe5", "space_group": "Cmc2_1", "property": "altermagnetism and spin splitting", "method": {"name": "r²SCAN+rVV10", "program": "dft", "known_error": "Its classing of a given order agreed with a second analysis for all 137 antiferromagnets in our tests, so it is as sure as the calculated order and structure."}, "notes": ["These values belong to the calculated collinear order, which may well not be the real one, and another order would have others.", "The values leave out spin–orbit coupling.", "The remaining notes are on the crystal's structure and ground state.", "A partly filled 5f shell has several states in r²SCAN, and a calculation can end in one that is up to 0.1 eV per atom above the lowest, with another gap and another ranking of the magnetic orders.", "The moments on uranium are the spins alone, without the orbital moment, which opposes the spin and is usually as large or larger. The real moments on uranium, and their order, may be quite different, or they may vanish.", "r²SCAN puts the filled 5f levels of uranium too high and the empty ones too low, so the real gap may be much wider than r²SCAN's.", "With spin–orbit coupling a gap in r²SCAN+rVV10 is usually too narrow, so it needn't be nearer the real one than the gap without.", "r²SCAN+rVV10 can choose the wrong magnetic order, or give one to a crystal that really has none."], "caution": "The crystal's structure or ground state is in some doubt; see the notes after the results.", "structure": {"cell": {"a": 4.283, "b": 18.449, "c": 13.231}, "sites": [["Ba", "4a", 0, 0.1147, 0], ["Ba", "4a", 0, 0.1232, 0.3648], ["Zn", "4a", 0, 0.4436, 0.2599], ["U", "4a", 0, 0.1991, 0.6706], ["Se", "4a", 0, 0.0459, 0.6602], ["Se", "4a", 0, 0.2964, 0.028], ["Se", "4a", 0, 0.3089, 0.3182], ["Se", "4a", 0, 0.3485, 0.6805], ["Se", "4a", 0, 0.5019, 0.4199]], "relaxed_in": "r²SCAN+rVV10", "starting_structure": "a calculated one from the Alexandria database"}, "values": {"is_altermagnet": false, "largest_spin_moment_within_a_sphere_μB": 1.99, "best_other_order_less_best_altermagnet_meV_per_magnetic_atom": -1.0}, "ground_state": {"method": "r²SCAN+rVV10", "program": "dft", "energy_above_hull_meV_per_atom": 0, "magnetic_order": "antiferromagnetic", "kind_of_order_is_decided_in_this_method": false}, "notes_on_the_results": {"notes": ["In the calculated order, spins are parallel out to 9.41 Å, and opposed in all of the U–U pairs at 9.47 Å and in all at 9.89 Å. The real crystal's pattern can be another.", "It isn't an altermagnet, since a translation takes one spin's atoms to the other's, which makes the two spins' bands the same at every k-point. Of the orders that were searched, the best altermagnet lies 1 meV per U higher. That compares the best order of each sort on the structure and k-points of the search's rougher runs, and so leaves out what each gains by relaxing.", "The remaining notes are on the crystal's structure and ground state.", "The magnetic order is undecided, since the lowest states are too close to rank with confidence.", "The ground state's band edges weren't searched for again with spin–orbit coupling, so its gap with that may be too wide."]}}